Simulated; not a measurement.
{"formula": "Ga2O3", "crystal": "β-Ga2O3", "space_group": "C2/m", "property": "how much a point defect lowers the lattice thermal conductivity", "of": {"defect": "As on Ga's site", "site": "4i (0.3412, 0, 0.1853)", "charge": 0, "unpaired_electrons": 0, "guest's_distance_from_that_site_in_r²SCAN_Å": 0.12, "masses_amu": {"As": 74.9, "Ga": 69.7}, "1e20_per_cm3_as_percent_of_the_atoms": 0.11}, "series": ["Defects on Ga's site in β-Ga2O3, at a charge of 0, as scatterers of heat", "As on Ga's site in β-Ga2O3, at each charge, as a scatterer of heat", "As on Ga's site in different crystals, at a charge of 0, as a scatterer of heat"], "method": {"programs": "VASP 6.6.1 for the forces, phono3py 4.13 for three-phonon scattering and the Boltzmann equation, FourPhonon 1.3 for four-phonon scattering, and our own scripts for the sum over the three lowest branches, isotope scattering (by Tamura's formula), relaxations, force constants and T-matrix", "steps": ["The defect's spin and starting structure were taken from a separate search of ours in VASP, among several structures. By that search's energies in r²SCAN, set against HSE06's band edges, this is its stable charge for Fermi levels from 2.87 to 4.2 eV above the valence-band top, in a gap of 4.2 eV.", "It was relaxed in r²SCAN in supercells of 90 and 160 sites, and from r²SCAN's structure in HSE06 and in PBEsol in 90, each at that method's own lattice constants. Its distances and stretching constants are given for the large supercell in r²SCAN, and for the small one in the other two.", "In each of those, force constants were calculated for the guest and its first neighbours, and for any far-moved or spin-bearing atoms and their neighbours, by moves of ±0.02 Å, with symmetry used for equivalent atoms. In r²SCAN's small supercell that was done for the nearest 16 atoms, out to about the second neighbours, and every method takes the outer ones' part from there. HSE06 and PBEsol take the change from the small supercell to the large one from r²SCAN. Further out, to about 9 Å, the change in the force constants comes from the defect's strain and the pure crystal's third-order constants.", "Each phonon's rate of scattering is the T-matrix's, which holds to all orders for one defect in an endless crystal (after Mingo and others, 2010). It's averaged over the defect's orientations, multiplied by the concentration, and added to the phonon's other rates. A rate that is given for a frequency is a weighted mean over the phonons within about 12% of it, each scaled to it as the fourth power (or within about 20% and as the square, for the pure crystal's). So near a sharp resonance it can be far from the rate at that very frequency. Mass and bonds interfere, so their separate parts don't add up to the whole. A resonance here is a frequency at which one scattering channel's phase shift rises through an odd multiple of π/2, where that channel scatters as strongly as it can. It may be sharp or very broad, and is counted only if the shift goes on by at least 0.1π before it falls back. The shifts are found with the crystal's spectrum smoothed over about 0.2% of its highest frequency, so a resonance that needs a sharper feature of that spectrum, such as a flat band's edge, isn't counted. In 200 tests on coarser grids of frequencies and wavevectors, 96% gave the same result within 3%. In the others the lowest resonance moved by up to 60%, or was found on only one grid.", "The pure crystal was relaxed in each method, at 0 K and with no thermal expansion. HSE06's was relaxed in r²SCAN with the hybrid's change in the forces and stress added, as found in a supercell of 90 atoms.", "Its harmonic force constants come from moving each atom by ±0.02 Å, in r²SCAN in a supercell of 160 atoms. HSE06's and PBEsol's are those, plus the method's own difference from r²SCAN in 90 atoms. Each supercell has one k-point, away from Γ, and a cutoff of 420 eV. The dipoles' long-range part has VASP's Born charges in PBEsol, and the electronic permittivity in r²SCAN from our DFT code. It's multiplied by 1.05 in HSE06 and 0.91 in PBEsol, as fitted to their distant force constants.", "Its third- and fourth-order constants were fitted to the forces in small, randomly shaken supercells, in r²SCAN and in PBEsol. HSE06 has no fit of its own. It takes r²SCAN's, with the third order multiplied by 0.99, the ratio of the two methods' cubic forces in one shaken supercell.", "The conductivity is the lattice's alone, with three-phonon, four-phonon and natural isotope scattering, and is a mean over directions unless one is named. Relaxation times were summed over a mesh of 2,990 wavevectors, except in the three lowest branches, which our own script summed over 6,000 distinct ones that crowd towards Γ. There the three- and four-phonon rates are interpolated, with the three-phonon ones near Γ calculated on meshes two and four times as fine. For longer waves than were calculated, both are taken to fall as the square of the frequency. What the full solution of the Boltzmann equation adds to the relaxation times' result was taken from a mesh of 126 wavevectors, and the tunnelling between branches was added."], "known_error": "This method missed our pass mark against measurements at 300 K. For 11 impurities that give few free carriers, r²SCAN's added thermal resistivity is typically off by a factor of 1.6, either way, where the mark was 1.5. The worst three are off by 2.5 to 3, and the conductivity itself typically by 22%. Of 21 pairs of their samples that differ clearly, 15 are in the right order. A twelfth impurity gave no result. No oxide is in that check. The change in the force constants is cut off beyond the nearest atoms, in every method alike. Against r²SCAN's own forces for a frozen sound wave, on ten dopants, that put the bonds' part of the scattering off by about 10% in the middle of the acoustic band, and by a typical factor of 1.5 (2.7 at worst) at the lowest frequencies tested, either way. Against published calculations of 12 defects, r²SCAN's added resistivity is within 40% for nine. For three shallow dopants it's about two to four times smaller than theirs, which we haven't explained."}, "results": {"r²SCAN": {"mean_conductivity_at_300_K_W_per_m_K": {"pure": 19.0, "1e17 per cm³": 19.0, "1e18 per cm³": 19.0, "1e19 per cm³": 18.8, "1e20 per cm³": 16.9, "1e21 per cm³": 11.3}, "defects_per_cm3_that_lower_it_by": {"a tenth": 8.7e+19, "half": "over 1e21"}, "with_1e20_defects_per_cm3": {"fall_at_300_K_percent": 11, "added_thermal_resistivity_at_300_K_m_K_per_kW": 6.6, "conductivity_at_300_K_with_part_of_the_scattering_W_per_m_K": {"the change of mass alone": 19.0, "the change of the bonds alone": 17.0}, "other_conductivities_W_per_m_K": {"along a, at 300 K": {"pure": 14.1, "with_defects": 12.7}, "along b, at 300 K": {"pure": 24.5, "with_defects": 21.4}, "across a and b, at 300 K": {"pure": 18.6, "with_defects": 16.7}, "at 200 K": {"pure": 32.5, "with_defects": 26.9}, "at 400 K": {"pure": 13.6, "with_defects": 12.5}, "at 600 K": {"pure": 8.71, "with_defects": 8.27}, "with boundaries that limit free paths to 20 nm, at 300 K": {"pure": 6.17, "with_defects": 5.55}, "with boundaries that limit free paths to 100 nm, at 300 K": {"pure": 10.2, "with_defects": 8.87}, "with boundaries that limit free paths to 1000 nm, at 300 K": {"pure": 15.0, "with_defects": 13.0}}, "below_which_half_of_the_heat_is_carried_by_relaxation_times_at_300_K": {"frequency_THz": {"pure": 2.3}, "free_path_nm": {"pure": 79}}, "mean_scattering_rates_of_phonons_at_300_K_per_ns": {"1 THz": {"by_the_defects": 0.14, "by_their_mass_alone": 0.00045, "by_their_bonds_alone": 0.14, "in_the_pure_crystal": 16}, "1.5 THz": {"by_the_defects": 0.87, "by_their_mass_alone": 0.0025, "by_their_bonds_alone": 0.82, "in_the_pure_crystal": 36}, "2 THz": {"by_the_defects": 4.3, "by_their_mass_alone": 0.0095, "by_their_bonds_alone": 3.9, "in_the_pure_crystal": 63}, "3 THz": {"by_the_defects": 40, "by_their_mass_alone": 0.054, "by_their_bonds_alone": 34, "in_the_pure_crystal": 130}, "4 THz": {"by_the_defects": 58, "by_their_mass_alone": 0.44, "by_their_bonds_alone": 56, "in_the_pure_crystal": 210}, "6 THz": {"by_the_defects": 54, "by_their_mass_alone": 0.47, "by_their_bonds_alone": 53, "in_the_pure_crystal": 320}}}, "lowest_resonance": {"frequency_THz": 5.8}, "the_guest's_neighbours": [{"to": "2 O", "distance_Å": 1.92, "stretching_constant_eV_per_Å2": 5.9}, {"to": "1 O", "distance_Å": 1.99, "stretching_constant_eV_per_Å2": 2.4}, {"to": "1 O", "distance_Å": 2.24, "stretching_constant_eV_per_Å2": -0.2}, {"to": "2 O", "distance_Å": 2.38, "stretching_constant_eV_per_Å2": 0.2}], "Ga's_neighbours_in_the_pure_crystal": [{"to": "3 O", "distance_Å": 1.95, "stretching_constant_eV_per_Å2": 6.1}, {"to": "1 O", "distance_Å": 2.01, "stretching_constant_eV_per_Å2": 3.3}, {"to": "2 O", "distance_Å": 2.08, "stretching_constant_eV_per_Å2": 1.2}], "principal_stiffnesses_against_moving_that_atom_alone_eV_per_Å2": {"As": [13.6, 16.6, 19.2], "Ga in the pure crystal": [13.7, 18.4, 19.8]}}, "HSE06": {"mean_conductivity_at_300_K_W_per_m_K": {"pure": 16.4, "1e17 per cm³": 16.4, "1e18 per cm³": 16.4, "1e19 per cm³": 16.2, "1e20 per cm³": 14.8, "1e21 per cm³": 10.1}, "defects_per_cm3_that_lower_it_by": {"a tenth": 9.8e+19, "half": "over 1e21"}, "with_1e20_defects_per_cm3": {"fall_at_300_K_percent": 10, "added_thermal_resistivity_at_300_K_m_K_per_kW": 6.9, "conductivity_at_300_K_with_part_of_the_scattering_W_per_m_K": {"the change of mass alone": 16.4, "the change of the bonds alone": 14.8}, "other_conductivities_W_per_m_K": {"along a, at 300 K": {"pure": 12.1, "with_defects": 11.0}, "along b, at 300 K": {"pure": 20.9, "with_defects": 18.5}, "across a and b, at 300 K": {"pure": 16.3, "with_defects": 14.7}, "at 200 K": {"pure": 27.7, "with_defects": 23.3}, "at 400 K": {"pure": 11.8, "with_defects": 10.9}, "at 600 K": {"pure": 7.61, "with_defects": 7.27}, "with boundaries that limit free paths to 20 nm, at 300 K": {"pure": 5.65, "with_defects": 5.13}, "with boundaries that limit free paths to 100 nm, at 300 K": {"pure": 9.04, "with_defects": 7.98}, "with boundaries that limit free paths to 1000 nm, at 300 K": {"pure": 13.1, "with_defects": 11.5}}, "below_which_half_of_the_heat_is_carried_by_relaxation_times_at_300_K": {"frequency_THz": {"pure": 2.2}, "free_path_nm": {"pure": 74}}, "mean_scattering_rates_of_phonons_at_300_K_per_ns": {"1 THz": {"by_the_defects": 0.13, "by_their_mass_alone": 0.00045, "by_their_bonds_alone": 0.13, "in_the_pure_crystal": 21}, "1.5 THz": {"by_the_defects": 0.86, "by_their_mass_alone": 0.0025, "by_their_bonds_alone": 0.82, "in_the_pure_crystal": 47}, "2 THz": {"by_the_defects": 4.3, "by_their_mass_alone": 0.0096, "by_their_bonds_alone": 4.0, "in_the_pure_crystal": 82}, "3 THz": {"by_the_defects": 42, "by_their_mass_alone": 0.059, "by_their_bonds_alone": 36, "in_the_pure_crystal": 160}, "4 THz": {"by_the_defects": 61, "by_their_mass_alone": 0.54, "by_their_bonds_alone": 60, "in_the_pure_crystal": 280}, "6 THz": {"by_the_defects": 57, "by_their_mass_alone": 0.5, "by_their_bonds_alone": 57, "in_the_pure_crystal": 380}}}, "lowest_resonance": {"frequency_THz": 6.2}, "the_guest's_neighbours": [{"to": "2 O", "distance_Å": 1.9, "stretching_constant_eV_per_Å2": 6.9}, {"to": "1 O", "stretching_constant_eV_per_Å2": 2.7}, {"to": "1 O", "distance_Å": 2.25, "stretching_constant_eV_per_Å2": -0.6}, {"to": "2 O", "distance_Å": 2.38, "stretching_constant_eV_per_Å2": 0.1}], "Ga's_neighbours_in_the_pure_crystal": [{"to": "2 O", "distance_Å": 1.94, "stretching_constant_eV_per_Å2": 5.8}, {"to": "1 O", "distance_Å": 1.94, "stretching_constant_eV_per_Å2": 5.4}, {"to": "1 O", "distance_Å": 2.01, "stretching_constant_eV_per_Å2": 3.1}, {"to": "2 O", "distance_Å": 2.08, "stretching_constant_eV_per_Å2": 0.8}], "principal_stiffnesses_against_moving_that_atom_alone_eV_per_Å2": {"As": [14.3, 18.4, 21.7], "Ga in the pure crystal": [13.3, 17.4, 19.4]}}, "PBEsol": {"mean_conductivity_at_300_K_W_per_m_K": {"pure": 17.2, "1e17 per cm³": 17.2, "1e18 per cm³": 17.2, "1e19 per cm³": 17.0, "1e20 per cm³": 15.7, "1e21 per cm³": 10.8}, "defects_per_cm3_that_lower_it_by": {"a tenth": 1.1e+20, "half": "over 1e21"}, "with_1e20_defects_per_cm3": {"fall_at_300_K_percent": 9.0, "added_thermal_resistivity_at_300_K_m_K_per_kW": 5.7, "conductivity_at_300_K_with_part_of_the_scattering_W_per_m_K": {"the change of mass alone": 17.2, "the change of the bonds alone": 15.7}, "other_conductivities_W_per_m_K": {"along a, at 300 K": {"pure": 12.5, "with_defects": 11.5}, "along b, at 300 K": {"pure": 22.4, "with_defects": 20.1}, "across a and b, at 300 K": {"pure": 16.8, "with_defects": 15.4}, "at 200 K": {"pure": 29.1, "with_defects": 24.9}, "at 400 K": {"pure": 12.3, "with_defects": 11.5}, "at 600 K": {"pure": 7.93, "with_defects": 7.61}, "with boundaries that limit free paths to 20 nm, at 300 K": {"pure": 5.83, "with_defects": 5.34}, "with boundaries that limit free paths to 100 nm, at 300 K": {"pure": 9.48, "with_defects": 8.47}, "with boundaries that limit free paths to 1000 nm, at 300 K": {"pure": 13.8, "with_defects": 12.3}}, "below_which_half_of_the_heat_is_carried_by_relaxation_times_at_300_K": {"frequency_THz": {"pure": 2.2}, "free_path_nm": {"pure": 72}}, "mean_scattering_rates_of_phonons_at_300_K_per_ns": {"1 THz": {"by_the_defects": 0.2, "by_their_mass_alone": 0.00052, "by_their_bonds_alone": 0.19, "in_the_pure_crystal": 18}, "1.5 THz": {"by_the_defects": 1.1, "by_their_mass_alone": 0.0029, "by_their_bonds_alone": 1.0, "in_the_pure_crystal": 40}, "2 THz": {"by_the_defects": 4.9, "by_their_mass_alone": 0.012, "by_their_bonds_alone": 4.6, "in_the_pure_crystal": 70}, "3 THz": {"by_the_defects": 41, "by_their_mass_alone": 0.066, "by_their_bonds_alone": 36, "in_the_pure_crystal": 140}, "4 THz": {"by_the_defects": 50, "by_their_mass_alone": 0.45, "by_their_bonds_alone": 48, "in_the_pure_crystal": 230}, "6 THz": {"by_the_defects": 40, "by_their_mass_alone": 0.33, "by_their_bonds_alone": 39, "in_the_pure_crystal": 350}}}, "lowest_resonance": {"frequency_THz": 5.2}, "the_guest's_neighbours": [{"to": "2 O"}, {"to": "1 O"}, {"to": "1 O", "distance_Å": 2.16, "stretching_constant_eV_per_Å2": 0.8}, {"to": "2 O", "distance_Å": 2.28, "stretching_constant_eV_per_Å2": 0.5}], "Ga's_neighbours_in_the_pure_crystal": [{"to": "3 O", "distance_Å": 1.95, "stretching_constant_eV_per_Å2": 5.7}, {"to": "1 O", "distance_Å": 2.02, "stretching_constant_eV_per_Å2": 3.2}, {"to": "2 O", "distance_Å": 2.08, "stretching_constant_eV_per_Å2": 1.2}], "principal_stiffnesses_against_moving_that_atom_alone_eV_per_Å2": {"As": [13.4, 15.0, 17.6], "Ga in the pure crystal": [12.6, 16.7, 18.4]}}}, "structure": {"host": {"cell_in_Å": {"r²SCAN": {"a": 12.276, "b": 3.047, "c": 5.822, "β": 103.8}, "HSE06": {"a": 12.285, "b": 3.042, "c": 5.807, "β": 103.736}, "PBEsol": {"a": 12.273, "b": 3.049, "c": 5.811, "β": 103.733}}, "sites_in_r²SCAN": [["Ga", "4i", 0.0907, 0.0, 0.295], ["Ga", "4i", 0.3412, 0.0, 0.1853], ["O", "4i", 0.1647, 0.0, 0.6094], ["O", "4i", 0.1733, 0.0, 0.0629], ["O", "4i", 0.4963, 0.0, 0.7561]], "starting_structure": "a measured one from the Crystallography Open Database"}, "the_guest's_place_in_r²SCAN_as_fractions_of_the_cell": [0.35, 0.0, 0.199], "nearby_atoms_in_r²SCAN_in_Å_from_the_guest_with_x_along_a_and_y_in_the_plane_of_a_and_b": [["As", 0.0, 0.0, 0.0], ["O", -0.4, -1.51, 1.12], ["O", -0.4, 1.51, 1.12], ["O", 1.94, 0.0, 0.43], ["O", -2.08, 0.0, -0.82], ["O", 0.06, -1.76, -1.59], ["O", 0.06, 1.76, -1.59], ["Ga", -0.07, 3.08, -0.13], ["Ga", -0.07, -3.08, -0.13], ["Ga", -1.82, -1.53, -2.18], ["Ga", -1.82, 1.53, -2.18], ["Ga", 0.05, -1.53, 2.92], ["Ga", 0.05, 1.53, 2.92], ["O", 1.04, 0.0, 3.18], ["Ga", 2.91, -1.56, 0.59], ["Ga", 2.9, 1.56, 0.59], ["Ga", -3.36, 0.0, 0.53], ["O", 2.37, 0.0, -2.44]]}, "notes": {"on all the methods": ["These values are for this defect alone, spread at random, with no clusters or precipitates. The higher concentrations may be far more than the crystal can dissolve.", "Spin–orbit coupling is left out.", "In r²SCAN, the added resistivity at 1e20 per cm³ changes by 3.2% without the finest mesh of wavevectors, by relaxation times, and by 6.9% if the second neighbours' own force constants come from the strain alone.", "One of the pure crystal's shear moduli can be found from its long waves in two ways, which elasticity requires to agree. As speeds of sound, they differ by 8% in r²SCAN, probably from errors in the supercell's most distant force constants. ", "The pure crystal's own force constants and scattering rates were calculated once beforehand, in 1,291 core-hours, which the runs below leave out."]}, "run_times": ["r²SCAN relaxation in VASP (90 atoms): 1,552 s on 16 vCPUs (AMD EPYC).", "r²SCAN force constants in VASP, 5 runs (90 atoms): 1,665 to 2,610 s each on 16 vCPUs (AMD EPYC, Intel Xeon).", "the change in the force constants, and the supercell's stability, 4 runs: 1 to 2 s each on 4 vCPUs (AMD EPYC, Intel Xeon).", "r²SCAN relaxation in VASP (160 atoms): 1,109 s on 32 vCPUs (Intel Xeon).", "r²SCAN force constants in VASP, 5 runs (160 atoms): 1,491 to 2,789 s each on 32 vCPUs (AMD EPYC, Intel Xeon).", "the T-matrix, and the Boltzmann equation in phono3py, 3 runs: 127 to 146 s each on 16 vCPUs (AMD EPYC, Intel Xeon).", "the scattering's phase shifts, for any resonances, 3 runs: 50 to 77 s each on 16 vCPUs (AMD EPYC, Intel Xeon).", "HSE06 relaxation in VASP, 2 runs (90 atoms): 658 to 1,931 s each on 32 vCPUs (AMD EPYC).", "HSE06 force constants in VASP, 5 runs (90 atoms): 2,430 to 3,664 s each on 32 vCPUs (AMD EPYC, Intel Xeon).", "PBEsol relaxation in VASP (90 atoms): 1,028 s on 16 vCPUs (Intel Xeon).", "PBEsol force constants in VASP (90 atoms): 2,048 s on 16 vCPUs (Intel Xeon)."]}